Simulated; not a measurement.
{"formula": "CaMnRuGe2", "space_group": "I-4m2", "property": "magnetic ground state among collinear orders", "method": {"name": "r²SCAN", "program": "dft", "known_error": "On metals of V to Ni other than oxides and halides in our tests, it told rightly whether a magnet has a net moment or is an antiferromagnet in 82 of 96, made strong magnets' net moments 14% too large on average, and gave moments to 13 of 22 that have no magnetic order. Its competing phases and elements may have used any of our builds. Put on one zero, their energies agreed within 0.13 meV per atom in nine of ten, but about one magnetic run in fifty ended in another state."}, "notes": ["The moments are spins alone, and a site's is that within a sphere whose radius is about 0.4 of its atom's shortest bond.", "Moments that are too large can reverse the polarisation's sign, as they do in iron.", "In our tests r²SCAN made most magnetic metals' net moments too large, a few by over half. A weak moment can be several times too large, and even a large one may not be real."], "caution": "Some of these results are doubtful; see the notes after them.", "values": {"magnetic_order": "ferromagnetic", "kind_of_order_is_decided_in_this_method": true, "net_moment_μB_per_formula_unit": 3.04, "magnetisation_T": 0.4, "site_moments_μB": {"Ca": -0.05, "Mn": 3.37, "Ru": -0.08, "Ge": -0.08}, "spin_polarisation_at_fermi_level_percent": -22, "list_of_orders": [{"order": "parallel spins", "energy_meV_per_magnetic_atom": 0}, {"order": "spins opposed in none of the Mn–Mn pairs at 4.04 Å and half at 6.18 Å", "energy_meV_per_magnetic_atom": 7.3}, {"order": "spins opposed in none of the Mn–Mn pairs at 4.04 Å and all at 6.18 Å", "energy_meV_per_magnetic_atom": 22}, {"order": "spins opposed in half of the Mn–Mn pairs at 4.04 Å and half at 6.18 Å", "energy_meV_per_magnetic_atom": 114}, {"order": "spins opposed in all of the Mn–Mn pairs at 4.04 Å and half at 6.18 Å", "energy_meV_per_magnetic_atom": 254}]}, "structure": {"cell": {"a": 4.044, "c": 10.956}, "sites": [["Ca", "2a", 0, 0, 0], ["Mn", "2c", 0, 0.5, 0.25], ["Ru", "2d", 0, 0.5, 0.75], ["Ge", "4e", 0, 0, 0.3797]], "relaxed_in": "r²SCAN", "starting_structure": "a calculated one, made by putting other elements into a structure from the Materials Project or the Crystallography Open Database and relaxing it with the learned potential PET-OMat"}, "ground_state": {"method": "r²SCAN", "program": "dft", "energy_above_hull_meV_per_atom": 6}, "notes_on_the_results": {"notes": ["By their coarse meshes of k-points, the list's energies can be several meV off.", "The polarisation is averaged over about 0.1 eV, and is negative since it favours the minority spin.", "This is the lowest state found from five collinear starts. The list's distances and energies, per Mn, are from rougher runs with fewer k-points, on the structure relaxed from parallel spins. With the two compared states relaxed and with the full k-points, the best other state of short period (spins opposed in none of the pairs at 4.04 Å and all at 6.18 Å) lies 29 meV per Mn higher. An order that turns over less often, as with two layers up and two down, or unevenly, as with one spin in four, lies closer to parallel spins, at +12.7 meV per Mn with the full k-points, but isn't counted as the best other state."]}}